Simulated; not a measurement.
{"series": "On surfaces of HfO₂ that end in a halide, a metal atom takes 3 HCOO in exchange for the surface's halide", "what_changes": "the face or the site", "about": "These values are gathered from the members' own records, and the series may have further members that aren't given here. A pair of members is compared in the methods that have both. The methods disagree on it if two put it in opposite orders, each by more than any stated margin, and it's otherwise too close to tell if one is within that margin. Signs are counted likewise. A percentage is null where the mean size is within the margin. Agreement between methods doesn't show that they're right.", "quantities": [{"quantity": "the energy to take up the last ligand from its acid, in eV", "methods_and_checks": ["A model of a step in thermal atomic layer etching. Materials and reagents are varied systematically, so this pair needn't be a known or workable etch. Each value is the energy of its equation's right side less the left, so a large positive one is a very unfavourable step. What isn't in square brackets is a gas. Each gas is the one written molecule, though some would condense or form dimers, as those of Al and Ga do strongly. Plane-wave PAW DFT, with no zero-point terms. Learned potentials proposed the structures, r²SCAN+rVV10 converged them, and any other method is a single point on those. RPBE has no dispersion term, so can put a state that dispersion binds, as it does a large adsorbed molecule, far too high. This sort missed our check against the temperatures at which chlorosilanes and TiCl₄ begin to etch fluoride powders, which tests only an order. Over 17 cases, the energy of an atom's whole removal from one flat face in r²SCAN+rVV10 put 28 of 38 like pairs (74%) in the measured order, where the mark was 75% and chance gives 50%. Those cases rest on seven slabs, and no other ligand or sort of surface was tested. With two or more ligands on the atom, one search alone can miss a far lower form. "], "members": [{"member": "amorphous HfO₂ with 6.7 F per nm²", "note": "[Hf with 2 HCOO] + HCOOH → [Hf with 3 HCOO] + HF. It starts from a rebuilt surface, 0.21 eV below the prepared one in r²SCAN+rVV10, in which the Hf atom has 5 F and 1 O as neighbours. An O and an F beside that atom have traded sites. With 2 HCOO, 1 of the surface's own O has changed site. That state's energy includes this, on which the methods can differ much. With 3 HCOO, 1 of the surface's own O has changed site. That state's energy includes this, on which the methods can differ much. By a learned potential, the surface with 3 HCOO on its Hf atom and 3 F fewer is metastable by about 0.3 eV. The whole face can rebuild to a lower form. Its own record lists a doubt.", "r²SCAN+rVV10": 0.06, "HSE06-D3(BJ)": 0.06, "rev-vdW-DF2": 0.15, "RPBE": 0.54, "ωB97M-V": 0.07}, {"member": "chlorinated monoclinic HfO₂(-111), with 9.2 Cl per nm²", "note": "[Hf with 2 HCOO] + HCOOH → [Hf with 3 HCOO] + HCl. It starts from a rebuilt surface, 0.76 eV below the prepared one in r²SCAN+rVV10, in which the Hf atom has already come out onto the surface, 3.2 Å from its site, and has 5 Cl and 1 O as neighbours. Some O and Cl have also changed sites. With 2 HCOO, 1 of the surface's own O has changed site. That state's energy includes this, on which the methods can differ much. With 2 HCOO, the Hf atom has moved 4.1 Å from its place in the rebuilt surface. With 3 HCOO, 1 of the surface's own O has changed site. That state's energy includes this, on which the methods can differ much. With 3 HCOO, the Hf atom has moved 4.0 Å from its place in the rebuilt surface. Its own record lists a doubt.", "r²SCAN+rVV10": -0.57, "HSE06-D3(BJ)": -0.31, "rev-vdW-DF2": -0.36, "RPBE": 0.13, "ωB97M-V": -0.58}, {"member": "fluorinated monoclinic HfO₂(-111), with 18.3 F per nm²", "note": "[Hf with 2 HCOO] + HCOOH → [Hf with 3 HCOO] + HF. It starts from a rebuilt surface, 1.19 eV below the prepared one in r²SCAN+rVV10, in which the Hf atom has already come out onto the surface, 6.3 Å from its site, and has 6 F as neighbours. An O and an F have also traded sites 8 Å from that atom, which gives 0.2 eV of that gain. With 2 HCOO, 1 of the surface's own O has changed site. That state's energy includes this, on which the methods can differ much. With 2 HCOO, the Hf atom has moved 5.9 Å from its place in the rebuilt surface. With 3 HCOO, 1 of the surface's own O has changed site. That state's energy includes this, on which the methods can differ much. With 3 HCOO, the Hf atom has moved 5.7 Å from its place in the rebuilt surface. The whole face can rebuild to a lower form. Its own record lists a doubt.", "r²SCAN+rVV10": -0.22, "HSE06-D3(BJ)": -0.09, "rev-vdW-DF2": -0.08, "RPBE": 0.58, "ωB97M-V": -0.38}], "agreement": {"margin": 0.03, "all methods but RPBE": {"on_each_member's_sign": {"agree": 3, "disagree": 0}, "on_each_pair's_order": {"agree": 3, "disagree": 0}}, "all methods": {"on_each_member's_sign": {"agree": 1, "disagree": 2}, "on_each_pair's_order": {"agree": 2, "disagree": 1}}, "HSE06-D3(BJ) against r²SCAN+rVV10": {"on_each_member's_sign": {"agree": 3, "disagree": 0}, "on_each_pair's_order": {"agree": 3, "disagree": 0}, "mean_difference": 0.13, "mean_absolute_difference_as_percent_of_the_mean_size": 45.9, "mean_absolute_difference_in_changes_between_members_as_percent_of_their_mean_size": 41.3}, "rev-vdW-DF2 against r²SCAN+rVV10": {"on_each_member's_sign": {"agree": 3, "disagree": 0}, "on_each_pair's_order": {"agree": 3, "disagree": 0}, "mean_difference": 0.147, "mean_absolute_difference_as_percent_of_the_mean_size": 51.8, "mean_absolute_difference_in_changes_between_members_as_percent_of_their_mean_size": 19.0}, "ωB97M-V against r²SCAN+rVV10": {"on_each_member's_sign": {"agree": 3, "disagree": 0}, "on_each_pair's_order": {"agree": 3, "disagree": 0}, "mean_difference": -0.0533, "mean_absolute_difference_as_percent_of_the_mean_size": 21.2, "mean_absolute_difference_in_changes_between_members_as_percent_of_their_mean_size": 27.0}, "RPBE against r²SCAN+rVV10": {"on_each_member's_sign": {"agree": 1, "disagree": 2}, "on_each_pair's_order": {"agree": 2, "disagree": 1}, "mean_difference": 0.66, "mean_absolute_difference_as_percent_of_the_mean_size": 232.9, "mean_absolute_difference_in_changes_between_members_as_percent_of_their_mean_size": 50.8}}}, {"quantity": "the energy for the atom to leave with its ligands, in eV", "methods_and_checks": ["A model of a step in thermal atomic layer etching. Materials and reagents are varied systematically, so this pair needn't be a known or workable etch. Each value is the energy of its equation's right side less the left, so a large positive one is a very unfavourable step. What isn't in square brackets is a gas. Each gas is the one written molecule, though some would condense or form dimers, as those of Al and Ga do strongly. Plane-wave PAW DFT, with no zero-point terms. Learned potentials proposed the structures, r²SCAN+rVV10 converged them, and any other method is a single point on those. RPBE has no dispersion term, so can put a state that dispersion binds, as it does a large adsorbed molecule, far too high. This sort missed our check against the temperatures at which chlorosilanes and TiCl₄ begin to etch fluoride powders, which tests only an order. Over 17 cases, the energy of an atom's whole removal from one flat face in r²SCAN+rVV10 put 28 of 38 like pairs (74%) in the measured order, where the mark was 75% and chance gives 50%. Those cases rest on seven slabs, and no other ligand or sort of surface was tested. With two or more ligands on the atom, one search alone can miss a far lower form. "], "members": [{"member": "amorphous HfO₂ with 6.7 F per nm²", "note": "[Hf with 3 HCOO] → [vacancy] + HfF(HCOO)₃. It starts from a rebuilt surface, 0.21 eV below the prepared one in r²SCAN+rVV10, in which the Hf atom has 5 F and 1 O as neighbours. An O and an F beside that atom have traded sites. With 3 HCOO, 1 of the surface's own O has changed site. That state's energy includes this, on which the methods can differ much. Around the vacancy, 1 of the surface's own O has changed site. That state's energy includes this, on which the methods can differ much. By a learned potential, the surface with 3 HCOO on its Hf atom and 3 F fewer is metastable by about 0.3 eV. The whole face can rebuild to a lower form. Its own record lists a doubt.", "r²SCAN+rVV10": 5.44, "HSE06-D3(BJ)": 5.22, "rev-vdW-DF2": 4.47, "RPBE": 1.93, "ωB97M-V": 5.65}, {"member": "chlorinated monoclinic HfO₂(-111), with 9.2 Cl per nm²", "note": "[Hf with 3 HCOO] → [vacancy] + HfCl(HCOO)₃. It starts from a rebuilt surface, 0.76 eV below the prepared one in r²SCAN+rVV10, in which the Hf atom has already come out onto the surface, 3.2 Å from its site, and has 5 Cl and 1 O as neighbours. Some O and Cl have also changed sites. With 3 HCOO, 1 of the surface's own O has changed site. That state's energy includes this, on which the methods can differ much. With 3 HCOO, the Hf atom has moved 4.0 Å from its place in the rebuilt surface. Around the vacancy, 1 of the surface's own O has changed site. That state's energy includes this, on which the methods can differ much. Its own record lists a doubt.", "r²SCAN+rVV10": 4.02, "HSE06-D3(BJ)": 4.05, "rev-vdW-DF2": 3.37, "ωB97M-V": 4.23}, {"member": "fluorinated monoclinic HfO₂(-111), with 18.3 F per nm²", "note": "[Hf with 3 HCOO] → [vacancy] + HfF(HCOO)₃. It starts from a rebuilt surface, 1.19 eV below the prepared one in r²SCAN+rVV10, in which the Hf atom has already come out onto the surface, 6.3 Å from its site, and has 6 F as neighbours. An O and an F have also traded sites 8 Å from that atom, which gives 0.2 eV of that gain. With 3 HCOO, 1 of the surface's own O has changed site. That state's energy includes this, on which the methods can differ much. With 3 HCOO, the Hf atom has moved 5.7 Å from its place in the rebuilt surface. The whole face can rebuild to a lower form. Its own record lists a doubt.", "r²SCAN+rVV10": 4.16, "HSE06-D3(BJ)": 3.94, "rev-vdW-DF2": 3.24, "RPBE": 0.42, "ωB97M-V": 4.38}]}, {"quantity": "the energy of the whole removal from this site, in eV", "methods_and_checks": ["A model of a step in thermal atomic layer etching. Materials and reagents are varied systematically, so this pair needn't be a known or workable etch. Each value is the energy of its equation's right side less the left, so a large positive one is a very unfavourable step. What isn't in square brackets is a gas. Each gas is the one written molecule, though some would condense or form dimers, as those of Al and Ga do strongly. Plane-wave PAW DFT, with no zero-point terms. Learned potentials proposed the structures, r²SCAN+rVV10 converged them, and any other method is a single point on those. RPBE has no dispersion term, so can put a state that dispersion binds, as it does a large adsorbed molecule, far too high. This sort missed our check against the temperatures at which chlorosilanes and TiCl₄ begin to etch fluoride powders, which tests only an order. Over 17 cases, the energy of an atom's whole removal from one flat face in r²SCAN+rVV10 put 28 of 38 like pairs (74%) in the measured order, where the mark was 75% and chance gives 50%. Those cases rest on seven slabs, and no other ligand or sort of surface was tested. With two or more ligands on the atom, one search alone can miss a far lower form. "], "members": [{"member": "amorphous HfO₂ with 6.7 F per nm²", "note": "[surface] + 3 HCOOH → [vacancy] + HfF(HCOO)₃ + 3 HF. It starts from a rebuilt surface, 0.21 eV below the prepared one in r²SCAN+rVV10, in which the Hf atom has 5 F and 1 O as neighbours. An O and an F beside that atom have traded sites. Around the vacancy, 1 of the surface's own O has changed site. That state's energy includes this, on which the methods can differ much. The whole face can rebuild to a lower form. Its own record lists a doubt.", "r²SCAN+rVV10": 4.91, "HSE06-D3(BJ)": 4.74, "rev-vdW-DF2": 4.26, "RPBE": 3.16, "ωB97M-V": 4.96}, {"member": "chlorinated monoclinic HfO₂(-111), with 9.2 Cl per nm²", "note": "[surface] + 3 HCOOH → [vacancy] + HfCl(HCOO)₃ + 3 HCl. It starts from a rebuilt surface, 0.76 eV below the prepared one in r²SCAN+rVV10, in which the Hf atom has already come out onto the surface, 3.2 Å from its site, and has 5 Cl and 1 O as neighbours. Some O and Cl have also changed sites. Around the vacancy, 1 of the surface's own O has changed site. That state's energy includes this, on which the methods can differ much. Its own record lists a doubt.", "r²SCAN+rVV10": 2.13, "HSE06-D3(BJ)": 2.68, "rev-vdW-DF2": 1.89, "ωB97M-V": 2.28}, {"member": "fluorinated monoclinic HfO₂(-111), with 18.3 F per nm²", "note": "[surface] + 3 HCOOH → [vacancy] + HfF(HCOO)₃ + 3 HF. It starts from a rebuilt surface, 1.19 eV below the prepared one in r²SCAN+rVV10, in which the Hf atom has already come out onto the surface, 6.3 Å from its site, and has 6 F as neighbours. An O and an F have also traded sites 8 Å from that atom, which gives 0.2 eV of that gain. The whole face can rebuild to a lower form. Its own record lists a doubt.", "r²SCAN+rVV10": 3.16, "HSE06-D3(BJ)": 3.06, "rev-vdW-DF2": 2.81, "RPBE": 2.21, "ωB97M-V": 3.16}]}]}